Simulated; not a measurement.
{"formula": "Rb4Y3PuO8", "space_group": "R-3m", "property": "band gap", "method": {"name": "HSE06, without phonons or spin–orbit coupling", "program": "dft", "known_error": "We have no test on such magnets, and in our tests on four magnetic dioxides of actinides HSE06 missed the measured gap by 0.3 eV on average."}, "notes": ["Whether the gap is direct is left open, since the calculated cell is nearly 4 copies of a smaller one, whose bands it folds together.", "Spin–orbit coupling, which is left out, splits a partly filled f shell, and may change this gap markedly.", "The remaining notes are on the crystal's structure and ground state.", "A partly filled 5f shell has several states in r²SCAN, and a calculation can end in one that is up to 0.1 eV per atom above the lowest, with another gap and another ranking of the magnetic orders.", "r²SCAN puts the filled 5f levels of plutonium too high and the empty ones too low, so the real gap may be much wider than r²SCAN's, as it was by 1.5 to 2 eV in our tests of three dioxides.", "r²SCAN can choose the wrong magnetic order, or give one to a crystal that really has none."], "caution": "The crystal's structure or ground state is in some doubt; see the notes after the results.", "structure": {"cell": {"a": 7.036, "c": 19.523}, "sites": [["Rb", "3a", 0, 0, 0], ["Rb", "9e", 0.5, 0, 0], ["Y", "9d", 0.5, 0, 0.5], ["Pu", "3b", 0, 0, 0.5], ["O", "6c", 0, 0, 0.2255], ["O", "18h", 0.1629, 0.8371, 0.1077]], "relaxed_in": "r²SCAN", "starting_structure": "a calculated one from the Alexandria database"}, "values": {"band_gap_eV": 2.06, "gap_type": null, "least_direct_gap_eV": null, "band_gap_with_spin_orbit_eV": null}, "ground_state": {"method": "r²SCAN", "program": "dft", "energy_above_hull_meV_per_atom": 11, "band_gap_eV": 0.68, "band_gap_with_spin_orbit_eV": 0.48, "magnetic_order": "ferromagnetic", "kind_of_order_is_decided_in_this_method": false}, "notes_on_the_results": {"notes": ["HSE06 with spin–orbit coupling isn't set up here for magnets. The change that the coupling makes in r²SCAN would leave a gap of 1.85 eV, but what it does to this partly filled shell there needn't hold in HSE06.", "The remaining notes are on the crystal's structure and ground state.", "The ground state's moments on plutonium are the spins alone, without the orbital moments that spin–orbit coupling brings. The real moments on plutonium, and their order, may be quite different, or they may vanish.", "The magnetic order is undecided, since the lowest states are too close to rank with confidence. The spins lie 7.0 Å or more apart and hardly couple, so they would be paramagnetic at all but the lowest temperatures.", "A distortion to a lower symmetry strains the crystal by up to 0.2%, which is averaged out in the structure that is given."]}, "run_times": {"this_property": ["HSE06 single point with band energies, 2 runs (16 atoms, 3×3×3 k-mesh, bands at 6 k-points, spin-polarised): 2.6 to 6.9 min each on 16 vCPUs.", "PBEsol+U single point, 2 runs (16 atoms, 2×2×2 k-mesh, spin-polarised): 20 to 27 s each on 4 vCPUs (Intel Xeon).", "PBEsol+U search for the lowest filling of the orbitals (16 atoms, 2×2×2 k-mesh, spin-polarised, light settings): 54 s on 4 vCPUs (Intel Xeon).", "Together these used 2.6 vCPU-hours."]}}